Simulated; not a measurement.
{"formula": "Ga4SnO8", "space_group": "C2/m", "property": "electronic permittivity and Born charges", "method": {"name": "HSE06 perturbation theory, with the ions held, on the structure from r²SCAN", "program": "dft", "known_error": "In our tests of HSE06 on 19 crystals without moments, the electronic permittivity was typically 2% from the measured one, and at worst 35% too low."}, "notes": ["The indices and the reflectance, at normal incidence, hold well below the gap and above the vibrations, and the polarisability is by Clausius and Mossotti's relation. A single permittivity is a mean over directions, and the single index and the reflectance follow from the mean electronic permittivity. The principal indices are listed lowest first, and the birefringence is their spread.", "Tensors have x along a and y in the plane of a and b, and a Born tensor is that of the atom at its site's listed position, with a row for each direction of the field. An element's sites are numbered in the structure's order.", "The structure's stability wasn't tested in HSE06.", "The values leave out spin–orbit coupling.", "The remaining notes are on the crystal's structure and ground state.", "The gap in r²SCAN is typically 20 to 30% too narrow, by our tests."], "values": {"electronic_permittivity": 3.48, "refractive_index": 1.86, "principal_refractive_indices": [1.821, 1.869, 1.902], "birefringence": 0.08, "reflectance_below_the_gap": 0.091, "electronic_polarisability_Å3_per_formula_unit": 16.2, "electronic_permittivity_tensor": [[3.33, 0, -0.05], [0, 3.62, 0], [-0.05, 0, 3.48]], "born_charges_e": [{"site": "Ga1", "mean": 3.31, "tensor": [[3.36, 0, -0.1], [0, 3.52, 0], [-0.08, 0, 3.05]]}, {"site": "Ga2", "mean": 2.9, "tensor": [[2.95, 0, -0.28], [0, 2.92, 0], [-0.04, 0, 2.84]]}, {"site": "Sn", "mean": 4.03, "tensor": [[3.03, 0, 0.39], [0, 4.46, 0], [-0.17, 0, 4.59]]}, {"site": "O1", "mean": -2.01, "tensor": [[-2.49, 0, 0.33], [0, -2.3, 0], [0.19, 0, -1.24]]}, {"site": "O2", "mean": -2.05, "tensor": [[-1.52, 0, -0.51], [0, -2.22, 0], [-0.45, 0, -2.42]]}, {"site": "O3", "mean": -2.14, "tensor": [[-2.14, 0, -0.17], [0, -2.0, 0], [-0.21, 0, -2.27]]}, {"site": "O4", "mean": -2.03, "tensor": [[-1.67, 0, 0.54], [0, -2.15, 0], [0.67, 0, -2.26]]}]}, "structure": {"cell": {"a": 12.133, "b": 3.093, "c": 9.591, "beta": 123.43}, "sites": [["Ga", "4i", 0.2395, 0, 0.6335], ["Ga", "4i", 0.4649, 0, 0.2932], ["Sn", "2a", 0, 0, 0], ["O", "4i", 0.1037, 0, 0.6827], ["O", "4i", 0.172, 0, 0.2278], ["O", "4i", 0.3543, 0, 0.54], ["O", "4i", 0.4372, 0, 0.0835]], "relaxed_in": "r²SCAN", "starting_structure": "a calculated one from the Open Quantum Materials Database"}, "ground_state": {"method": "r²SCAN", "program": "dft", "energy_above_hull_meV_per_atom": 10, "magnetic_order": "none"}, "notes_on_the_results": {"notes": ["The field's k-mesh was a little too coarse. So the response is corrected by two thirds of the change that r²SCAN shows from that mesh to a converged one, since HSE06's electronic permittivity changed by about that share in our tests. Uncorrected, its mean is 3.46."]}, "run_times": {"this_property": ["HSE06 single point (13 atoms, 36 k-points): 17 s on 16 vCPUs (AMD EPYC).", "HSE06 DFPT permittivity and Born charges with their ground state (13 atoms, 36 k-points): 3.7 min on 16 vCPUs (AMD EPYC).", "r²SCAN DFPT permittivity and Born charges with their ground state, 2 runs (13 atoms): 18 s (36 k-points) and 81 s (108 k-points, 160-point k-mesh for the field's response in a reduced basis) on 16 vCPUs (AMD EPYC).", "Together these used 90 vCPU-minutes."]}}